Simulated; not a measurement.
{"formula": "Cs3KCu2P2", "space_group": "Pm", "property": "Bader charges", "method": {"name": "r²SCAN+rVV10, with Bader's analysis of the density", "program": "our DFT code", "known_error": "In our tests on over 100 crystals, our DFT code's and VASP's mean charges of an element differed by 0.01 e in the median, and by about 0.3 e at most, in perchlorates, where our DFT code's match a calculation with all the electrons."}, "notes": ["A Bader charge is not an oxidation state: in a salt it's usually smaller, and in an alloy it also counts how the atoms share the space.", "Our own script averages the atoms' charges, and gives any maximum of the density on a bond between two like atoms of a non-metal or metalloid to those atoms."], "caution": "The crystal's structure or ground state is in some doubt; see the notes after the results.", "values": {"mean_charges_e": {"Cs": 0.67, "K": 0.76, "Cu": -0.08, "P": -1.31}, "mean_basin_volumes_Å3": {"Cs": 35.6, "K": 22.8, "Cu": 20.9, "P": 36.1}}, "structure": {"cell": {"a": 6.188, "b": 6.039, "c": 6.971, "beta": 110.73}, "sites": [["Cs", "1a", 0, 0, 0], ["Cs", "1a", 0.3566, 0, 0.6801], ["Cs", "1b", 0.1039, 0.5, 0.3447], ["K", "1b", 0.7621, 0.5, 0.6584], ["Cu", "2c", 0.5543, 0.2451, 0.1825], ["P", "1a", 0.752, 0, 0.4148], ["P", "1b", 0.3843, 0.5, 0.9474]], "relaxed_in": "r²SCAN+rVV10", "starting_structure": "a calculated one from the Open Quantum Materials Database"}, "ground_state": {"method": "r²SCAN+rVV10", "program": "our DFT code", "energy_above_hull_meV_per_atom": 13, "magnetic_order": "none"}, "notes_on_the_results": {"notes": ["The remaining notes are on the crystal's structure and ground state.", "The crystal's relaxation moved far from the starting structure.", "At its size, the gap in r²SCAN+rVV10 is typically 20 to 40% too narrow, by our tests, and can be under half the real one."]}, "run_times": {"this_property": ["Our DFT code, r²SCAN+rVV10 single point with Bader charges (8 atoms, 160 k-points): 48 s on 4 vCPUs (Intel Xeon)."]}}